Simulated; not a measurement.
{"title": "an adsorbed WO₂ taking O from the terrace, and leaving as WO₃, on W(110) with 4 O on the cell's terrace", "sort": "a metal adatom's uptake of a ligand, and its desorption", "process": "chemical etching, by neutral molecules or atoms in a vacuum, with no ions, light or solvent", "equation": "*WO₂ + *O → WO₃(g)", "notation": "A star marks an atom or group that is bound to the metal, and (g) one molecule in the gas. The adatom is written with every ligand that touches it, whether or not that also touches the terrace.", "surface": "W(110), with one W adatom as *WO₂, and 4 further O on the terrace in each cell (3.5 per nm²). A learned potential relaxed 240 arrangements, and DFT 3 of the lowest that have just those ligands on the adatom, a further O near it and a whole terrace. The lowest that kept those ligands and the terrace in DFT began the search for paths. But the energies count from a form that r²SCAN+rVV10 puts about 0.60 eV lower. It came from a later check, which compared the minima that DFT had already met with any new ones that a learned potential proposed and DFT relaxed, with the further O at any distance. Another may be lower still.", "series": [{"series": "A metal's adatom takes a ligand from the terrace and desorbs (the element that it takes: O; the atoms of that element that it already has: 2; its other ligands, which are O atoms: 0; the atoms of that element on the cell's terrace: 4)", "what_changes": "the metal and its face", "here": "W on W(110)"}, {"series": "A metal's adatom takes a ligand from the terrace and desorbs (the metal and its face: W on W(110); the atoms of that element that it already has: 2; its other ligands, which are O atoms: 0; the atoms of that element on the cell's terrace: 4)", "what_changes": "the element that it takes", "here": "O"}, {"series": "A metal's adatom takes a ligand from the terrace and desorbs (the metal and its face: W on W(110); the element that it takes: O; its other ligands, which are O atoms: 0; the atoms of that element on the cell's terrace: 4)", "what_changes": "the atoms of that element that it already has", "here": 2}, {"series": "A metal's adatom takes a ligand from the terrace and desorbs (the metal and its face: W on W(110); the element that it takes: O; the atoms of that element that it already has: 2; its other ligands, which are O atoms: 0)", "what_changes": "the atoms of that element on the cell's terrace", "here": 4}], "method": {"slab": "The slab was cut from the bulk crystal, with 4 atomic layers. The lowest 2 are held at the bulk's places. For this record DFT relaxed all but the 32 held atoms of the slab's 71 (W₆₅O₆), in a periodic cell of 10.95 by 10.95 Å at 109° (1.13 nm²) that is 22.5 Å high.", "dft": "Plane-wave PAW DFT, with a cutoff of 540 eV (around which the plane waves fade out), a 3×3 mesh of k-points centred on Γ, Gaussian smearing of 0.2 eV and a dipole correction. Each gas is one molecule in a box, at the same cutoff. Structures were converged on r²SCAN+rVV10's own forces, to 0.03 eV/Å unless a doubt says otherwise, by our optimiser, in which a learned potential only chooses the next point. Each energy is then a single point with a search for lower electronic states, magnetic ones included. The values in rev-vdW-DF2 and RPBE are such single points on r²SCAN+rVV10's structures, and not those methods' own minima or saddles. RPBE has no dispersion term, so can put a state that dispersion binds, as it does a large adsorbed molecule, far too high.", "search": "Paths were searched with the potential PET-MAD (PET-MAD-S 1.6, learned from r²SCAN without spin), with D3(BJ) added. From 2 choices of reacting atoms it relaxed 381 poses with the bonds half made, tried to climb from 10 of them to saddles, and drove the bonds from 40 other starts, and found 43 paths, repeats included. The choices were of these sorts: with O pulled along the terrace; with O pulled off the terrace. 4 of the lowest paths were then tried in DFT. The record gives the lowest, preferring those without side reactions. Each saddle has a negative curvature in DFT, and was followed down on both sides. A lower path, or another reaction altogether, may exist. Beside those counts, a second search from 44 new starts, with another learned potential, offered DFT one further path. The path leaves out a move of over 1 Å on the terrace. So a learned potential tried 268 hops, turns and uptakes, in search of a whole route, with any minima that the terrace's symmetry or an exchange of like atoms relates taken as one. DFT sized 1 route, by a few steps of relaxation at new minima, and across the proposed modes of new saddles.", "zero_point_terms": "They are harmonic, from the vibrations of 8 atoms at and around the reacting bonds, with all the others held.", "warnings": "The optimiser's points go through the program's interface for dynamics, which can warn of a trajectory's energy whenever the search jumps to an unrelated structure. A real change of electronic state at a given structure shows against its single point, and is then listed as a doubt."}, "known_errors": ["This sort of step hasn't been checked against measurements. In a related check of 14 measured bonds of H, O, Cl and I atoms to metals, r²SCAN+rVV10 overbound by a mean 12% (28% in the four with a halogen), where RPBE erred by 5%.", "In 25 such steps whose site and path were searched again, from other seeds and harder, the barrier moved by a mean 0.09 eV (16%). It fell by 0.1 to 0.2 eV in four, and rose by 0.1 to 0.5 eV in six. ", "Energies are electronic ones, extrapolated to no smearing, with no zero-point, thermal or entropy terms and no spin–orbit coupling. They hold for this slab and coverage, and the slab's size wasn't varied for this case.", "The adatom stands for one that a step edge, an ion or earlier etching has supplied, and the cost of making it isn't included. Real metals often etch through a thicker reacted layer, or as dimers and trimers, which weren't calculated."], "doubts": ["Some of these results are doubtful; see the notes after them."], "reacting_bonds": {"mechanism_searched": "The adatom binds one more O, which may also stay bound to the terrace. The path ends at the adsorbed WO₃, if that has a minimum, and the desorption is then given only as an energy.", "bonds_to_form": ["W65–O68"], "bonds_free_to_break_or_stay": ["W55–O68", "W51–O68"]}, "outcome": "One saddle was found on the path. The step's largest rise is from the surface before the step to the products apart. The barrier counts from before a move of 2.6 Å to the path's start, whose own saddle wasn't located. At the path's end the new ligand is on 3 terrace atoms.", "values": [{"quantity": "barrier", "definition": "The energy of the saddle less that of the surface before the step. The path itself starts 0.60 eV above the latter, and no saddle between those two was converged.", "eV": {"r²SCAN+rVV10": 1.4, "rev-vdW-DF2": 1.33, "RPBE": 1.46}, "agreement": "The slab's 2 methods with dispersion span 0.07 eV, or 5% of r²SCAN+rVV10's value.", "zero_point_term_to_add_eV": {"r²SCAN+rVV10": -0.03}}, {"quantity": "reverse barrier", "definition": "The energy of the saddle less that of the path's end.", "eV": {"r²SCAN+rVV10": 0.17, "rev-vdW-DF2": 0.17, "RPBE": 0.13}, "agreement": "The slab's 2 methods with dispersion span 0.00 eV, or 0% of r²SCAN+rVV10's value.", "zero_point_term_to_add_eV": {"r²SCAN+rVV10": -0.01}}, {"quantity": "largest rise", "definition": "Each method's own largest rise from one state to a later one, between the reactants and the products, among the states that it calculated. In r²SCAN+rVV10 it's from the surface before the step to the products apart.", "eV": {"r²SCAN+rVV10": 7.76, "rev-vdW-DF2": 7.07, "RPBE": 5.56}, "agreement": "The slab's 2 methods with dispersion span 0.69 eV, or 9% of r²SCAN+rVV10's value.", "zero_point_term_to_add_eV": {"r²SCAN+rVV10": -0.01}}, {"quantity": "reaction energy", "definition": "The energy of the products apart less that of the surface before the step. It's negative where the step releases energy. The surface after is the lowest of 3 relaxed forms.", "eV": {"r²SCAN+rVV10": 7.76, "rev-vdW-DF2": 7.07, "RPBE": 5.56}, "agreement": "The slab's 2 methods with dispersion agree on the sign, and span 0.69 eV, or 9% of r²SCAN+rVV10's value. RPBE, without dispersion, has the same sign as r²SCAN+rVV10.", "zero_point_term_to_add_eV": {"r²SCAN+rVV10": -0.01}}, {"quantity": "reaction energy before anything leaves", "definition": "The energy of the path's end less that of the surface before the step. The path's end may not be the adsorbed product's lowest form.", "eV": {"r²SCAN+rVV10": 1.24, "rev-vdW-DF2": 1.15, "RPBE": 1.34}, "agreement": "The slab's 2 methods with dispersion agree on the sign, and span 0.09 eV, or 7% of r²SCAN+rVV10's value. RPBE, without dispersion, has the same sign as r²SCAN+rVV10.", "zero_point_term_to_add_eV": {"r²SCAN+rVV10": -0.01}}, {"quantity": "desorption energy of what leaves", "definition": "The energy of the products apart less that of the path's end. It includes the surface's relaxation afterwards, and no barrier to it was searched for. The path's end may not be the adsorbed product's lowest form.", "eV": {"r²SCAN+rVV10": 6.53, "rev-vdW-DF2": 5.91, "RPBE": 4.22}, "agreement": "The slab's 2 methods with dispersion agree on the sign, and span 0.62 eV, or 9% of r²SCAN+rVV10's value. RPBE, without dispersion, has the same sign as r²SCAN+rVV10.", "zero_point_term_to_add_eV": {"r²SCAN+rVV10": 0.0}}, {"quantity": "reaction energy to the lowest adsorbed product found", "definition": "The energy of the lowest adsorbed product found, less that of the surface before the step. It came from a later check, which compared the minima that DFT had already met with any new ones that a learned potential proposed and DFT relaxed. No path to it is given. In it the adatom is on 4 terrace atoms, and has O at 1.79 Å (on 1 terrace atom), O at 2.19 Å (on 3 terrace atoms) and O at 2.20 Å (on 3 terrace atoms).", "eV": {"r²SCAN+rVV10": 1.06, "rev-vdW-DF2": 1.05, "RPBE": 1.26}, "agreement": "The slab's 2 methods with dispersion agree on the sign, and span 0.01 eV, or 1% of r²SCAN+rVV10's value. RPBE, without dispersion, has the same sign as r²SCAN+rVV10."}, {"quantity": "desorption energy from the lowest adsorbed product found", "definition": "The energy of the products apart less that of this adsorbed product. No barrier to it was searched for.", "eV": {"r²SCAN+rVV10": 6.7, "rev-vdW-DF2": 6.02, "RPBE": 4.3}, "agreement": "The slab's 2 methods with dispersion agree on the sign, and span 0.68 eV, or 10% of r²SCAN+rVV10's value. RPBE, without dispersion, has the same sign as r²SCAN+rVV10."}], "rate_constants": {"about": "log₁₀ of rates in s⁻¹ over one saddle at one site, by harmonic transition-state theory. Each takes its method's energies, and r²SCAN+rVV10's quantum vibrations of the atoms that the zero-point terms cover, with those under 50 cm⁻¹ raised to that. The spread is that of the methods with dispersion. It isn't the whole error, since tunnelling, other paths, anharmonic motion and the other atoms' entropy are left out. None is given where a barrier is too low for the theory, or from a molecule that the method binds by under 3kT. They haven't been checked against measurements, and aren't rates of growth or etching.", "tables": [{"of": "From the surface before the step over the saddle. The products lie above this saddle, so the whole step can be far slower.", "rates": [{"celsius": 25, "log10_per_second": {"r²SCAN+rVV10": -10.5, "rev-vdW-DF2": -9.2, "RPBE": -11.5}, "spread_in_decades": 1.3}, {"celsius": 250, "log10_per_second": {"r²SCAN+rVV10": -0.4, "rev-vdW-DF2": 0.4, "RPBE": -0.9}, "spread_in_decades": 0.8}, {"celsius": 600, "log10_per_second": {"r²SCAN+rVV10": 5.0, "rev-vdW-DF2": 5.5, "RPBE": 4.7}, "spread_in_decades": 0.5}]}, {"of": "Backwards from the path's end over the saddle.", "rates": [{"celsius": 25, "log10_per_second": {"r²SCAN+rVV10": 10.1, "rev-vdW-DF2": 10.0, "RPBE": 10.8}, "spread_in_decades": 0.1}, {"celsius": 250, "log10_per_second": {"r²SCAN+rVV10": 11.3, "rev-vdW-DF2": 11.2, "RPBE": 11.7}, "spread_in_decades": 0.1}, {"celsius": 600, "log10_per_second": {"r²SCAN+rVV10": 12.0, "rev-vdW-DF2": 11.9, "RPBE": 12.2}, "spread_in_decades": 0.1}]}]}, "notes": ["In the surface after the step the other adsorbed O atoms are in the lowest arrangement that was relaxed for this record, so the energies to the gas include their rearranging."], "states": {"about": "All of these are r²SCAN+rVV10's, unless a key names another method. An atom's number is its place in the cell, and a bonded neighbour is any atom within about 1.3 times the sum of the covalent radii, which at a saddle can be a mere contact. Energies count from the surface before the step, with any arriving gas far away. An imaginary wavenumber is from DFT's curvature along a direction that the optimiser's model gave, so its size is a lower limit. Where a molecule has no bound empty level, its LUMO is a state of its box. A d band's centre is taken from 10 eV below the Fermi level to 5 eV above. The dipole is the whole cell's, and is positive where its positive end is on top.", "in_order": [{"state": "the surface before the step", "is": "a minimum", "energy_eV": 0.0, "lengths_Å": {"W65–O68": 5.05, "W55–O68": 3.17, "W51–O68": 2.03}, "bonded_neighbours_Å": {"W51": "O68 2.03, 10 W at 2.66 to 3.22", "W55": "10 W at 2.63 to 3.18", "W65": "O66 1.91, O67 1.91, W54 2.55, W49 2.55, W53 2.79, W50 2.79", "O68": "W51 2.03, W52 2.06, W56 2.07"}, "bader_charges_e": {"W51": 0.36, "W55": -0.02, "W65": 0.92, "O68": -1.15}, "work_function_eV": 4.88, "d_band_centres_from_the_fermi_level_eV": {"W51": -0.51, "W55": -0.34, "W65": -0.31}, "dipole_e_Å": 0.13}, {"state": "the path's start", "is": "a minimum", "energy_eV": 0.6, "lengths_Å": {"W65–O68": 3.6, "W55–O68": 2.04, "W51–O68": 2.02}, "other_bonds_since_the_reactants": "W49–O67, W50–O68, W51–O70 and W56–O70 formed, and W52–O68, W56–O68, W63–O70 and W64–O70 parted"}, {"state": "the saddle", "is": "a saddle", "energy_eV": 1.4, "lengths_Å": {"W65–O68": 2.99, "W55–O68": 1.96, "W51–O68": 2.67}, "angles_deg": {"W55–O68–W65": 126, "W51–O68–W65": 143}, "imaginary_wavenumber_per_cm": 197, "bonded_neighbours_Å": {"W51": "O70 2.04, 10 W at 2.61 to 3.18", "W55": "O68 1.96, 10 W at 2.63 to 3.29", "W65": "O66 1.82, O67 1.93, W54 2.51, W49 2.60, W53 2.74, W50 3.22", "O68": "W55 1.96, W50 2.11, W54 2.45"}, "bader_charges_e": {"W51": 0.45, "W55": 0.37, "W65": 1.04, "O68": -1.15}, "work_function_eV": 4.62, "dipole_e_Å": 0.29, "other_bonds_since_the_reactants": "W49–O67, W50–O68, W51–O70, W54–O68 and W56–O70 formed, and W52–O68, W56–O68, W63–O70 and W64–O70 parted"}, {"state": "the path's end", "is": "a minimum", "energy_eV": 1.24, "lengths_Å": {"W65–O68": 2.32, "W55–O68": 2.07, "W51–O68": 3.28}, "bonded_neighbours_Å": {"W51": "O70 2.04, 10 W at 2.61 to 3.17", "W55": "O68 2.07, 10 W at 2.65 to 3.21", "W65": "O66 1.81, O67 1.96, O68 2.32, W54 2.46, W49 2.62, W53 2.77, W50 3.12", "O68": "W55 2.07, W54 2.15, W50 2.21, W65 2.32"}, "bader_charges_e": {"W51": 0.36, "W55": 0.33, "W65": 1.23, "O68": -1.2}, "work_function_eV": 4.62, "dipole_e_Å": 0.29, "other_bonds_since_the_reactants": "W49–O67, W50–O68, W51–O70, W54–O68 and W56–O70 formed, and W52–O68, W56–O68, W63–O70 and W64–O70 parted"}, {"state": "the surface after the step", "is": "a minimum", "bonded_neighbours_Å": {"W51": "O71 2.03, 10 W at 2.67 to 3.16", "W55": "O69 2.08, 10 W at 2.68 to 3.18"}, "bader_charges_e": {"W51": 0.33, "W55": 0.28}, "work_function_eV": 4.9, "dipole_e_Å": 0.12}, {"state": "the leaving gas", "is": "a molecule of WO₃", "lengths_Å": {"W65–O68": 1.72}, "bonded_neighbours_Å": {"W65": "O68 1.72, O66 1.72, O67 1.72", "O68": "W65 1.72"}, "bader_charges_e": {"W65": 2.62, "O68": -0.88}, "homo_lumo_gap_eV": {"r²SCAN+rVV10": 2.26}}]}, "structures": {"about": "Positions in Å of the reacting groups and the atoms that hold them, with the vacuum along +z. The minima and saddles are r²SCAN+rVV10's. The slab is periodic in its plane, so two bonded atoms may be printed a cell apart.", "the path's start": "W49 3.66 5.15 12.69; W50 2.71 7.75 12.83; W51 1.77 10.31 12.72; W53 6.50 5.10 12.77; W54 5.59 7.74 12.59; W55 4.62 10.19 12.70; W65 4.91 6.41 14.59; O66 6.32 5.24 14.78; O67 3.00 6.47 14.48; O68 3.16 9.48 13.93", "the saddle": "W49 3.66 5.12 12.69; W50 2.65 7.70 12.78; W51 1.80 10.28 12.74; W53 6.47 5.11 12.74; W54 5.54 7.77 12.67; W55 4.66 10.30 12.65; W65 4.90 6.33 14.62; O66 6.28 5.17 14.81; O67 2.98 6.39 14.44; O68 3.85 9.04 13.90", "the path's end": "W49 3.67 5.12 12.68; W50 2.64 7.77 12.80; W51 1.76 10.32 12.71; W53 6.46 5.11 12.75; W54 5.59 7.75 12.58; W55 4.62 10.22 12.71; W65 4.88 6.48 14.57; O66 6.21 5.29 14.85; O67 2.93 6.40 14.36; O68 4.27 8.65 14.02"}, "notes_on_the_results": {"doubts": ["The path's start lies 0.60 eV above the surface before the step. No path up to it was converged, so a higher saddle may lie there."]}, "run_times": ["search for an adatom's site with the learned potential PET-MAD and D3(BJ), 2 runs (71 atoms): 512 to 768 s each on 16 vCPUs (AMD EPYC).", "r²SCAN+rVV10 relaxation, with the learned potential PET-MAD choosing the steps, 14 runs (67 to 71 atoms): 125 to 1,926 s each on 16 vCPUs (AMD EPYC, Intel Xeon 6975P-C, Intel Xeon Platinum 8488C).", "r²SCAN+rVV10 single point, with a search for lower electronic states, 15 runs (67 to 71 atoms): 532 to 1,938 s each on 16 vCPUs (AMD EPYC, AMD EPYC 9755, Intel Xeon).", "r²SCAN+rVV10 relaxations of a molecule in the DFT code, from several shapes and spins (4 atoms): 172 s on 8 vCPUs (AMD EPYC).", "starts for a second search with the learned potential PET-MAD and D3(BJ), 2 runs (71 atoms): 204 to 215 s each on 8 vCPUs (AMD EPYC).", "searches for saddles and their ends with a learned potential, and not DFT, 7 runs (71 atoms): 6 to 157 s each on one shared H100.", "single points on a second search's paths with the learned potential PET-MAD and D3(BJ), 2 runs (71 atoms): 54 to 78 s each on 4 vCPUs (AMD EPYC, Intel Xeon).", "search for the step's paths with the learned potential PET-MAD and D3(BJ), 2 runs (71 atoms): 624 to 861 s each on 16 vCPUs (AMD EPYC, Intel Xeon).", "r²SCAN+rVV10 search for saddles and their ends in the DFT code, with the learned potential PET-MAD choosing the steps (71 atoms): 3,347 s on 16 vCPUs (Intel Xeon).", "relaxations with the learned potential PET-MAD and D3(BJ) (67 atoms): 180 s on 8 vCPUs (AMD EPYC).", "r²SCAN+rVV10 relaxation of a molecule in the DFT code, with the learned potential PET-MAD choosing the steps, 2 runs (4 atoms): 25 to 37 s each on 8 vCPUs (AMD EPYC, Intel Xeon).", "r²SCAN+rVV10 single point of a molecule in the DFT code, with a search for lower electronic states, 2 runs (4 atoms): 40 to 50 s each on 8 vCPUs (AMD EPYC, Intel Xeon).", "rev-vdW-DF2 single point of a molecule in the DFT code, with a search for lower electronic states (4 atoms): 16 s on 8 vCPUs (AMD EPYC).", "RPBE single point of a molecule in the DFT code, with a search for lower electronic states (4 atoms): 11 s on 8 vCPUs (Intel Xeon).", "rev-vdW-DF2 single point, with a search for lower electronic states, 2 runs (71 atoms): 605 to 635 s each on 16 vCPUs (AMD EPYC 9755).", "RPBE single point, with a search for lower electronic states, 2 runs (71 atoms): 630 to 675 s each on 16 vCPUs (AMD EPYC 9755).", "rev-vdW-DF2 single points on 3 structures in the DFT code, with a search for lower electronic states (71 atoms): 1,215 s on 16 vCPUs (AMD EPYC).", "RPBE single points on 3 structures in the DFT code, with a search for lower electronic states (71 atoms): 1,231 s on 16 vCPUs (AMD EPYC).", "r²SCAN+rVV10 force constants by finite differences in the DFT code, 4 runs (67 to 71 atoms): 578 to 2,888 s each on 16 vCPUs (AMD EPYC, AMD EPYC 9755).", "r²SCAN+rVV10 force constants by finite differences in the DFT code (4 atoms): 93 s on 8 vCPUs (Intel Xeon).", "relaxations with a learned potential, and not DFT (71 atoms): 1 s on one shared H100.", "r²SCAN+rVV10 rough relaxation of a proposed saddle across its mode in the DFT code, with the learned potential PET-MAD choosing the steps, 3 runs (71 atoms): 149 to 234 s each on 16 vCPUs (AMD EPYC 9755).", "r²SCAN+rVV10 rough relaxation of a proposed minimum in the DFT code, with the learned potential PET-MAD choosing the steps, 2 runs (71 atoms): 148 to 201 s each on 16 vCPUs (AMD EPYC 9755, Intel Xeon 6975P-C)."]}